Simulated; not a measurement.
{"property": "binding of a point defect to a dislocation", "host": "AlSb", "host_structure": "zinc-blende", "dislocation": "90° Shockley partial", "burgers_vector": "1/6⟨112⟩, 2.52 Å long", "line": "⟨110⟩", "glide_plane": "{111}", "core": "Al core", "form": "glide set, with the double-period reconstruction", "defect": "Te in place of Sb", "series": ["Substitutes for Sb, and its vacancy, at the 90° Shockley partial (Al core; double period) in AlSb, by defect", "Te in place of Sb at the dislocations of AlSb, by dislocation"], "definition": "The defect's energy in the perfect crystal less that at its best place found at the core, each over the same cell without it, so that a positive value means attraction. The defect is defined by the atoms added and removed, and may take any shape. The main value has the Fermi level at the middle of each method's own gap, and on each side the charge that HSE06 makes stable there, among those found. The cores' own bands keep their filling.", "cell": "A periodic cell of 576 atoms, 17.5 Å long along the line, has two straight dislocations of opposite sign, joined by a ribbon of intrinsic stacking fault. Each lies 21 Å from the nearest other, and the cell was strained to cancel its mean stress, except along the line. The two cores are chemically unlike, and can carry opposite charges, which shifts each one's electrostatic potential. One dislocation takes the defect.", "method": "Plane-wave PAW DFT in our DFT code, at 0 K, with no vibrations or spin–orbit coupling. Every run has a cutoff of 330 eV (the middle of its fade, and below the program's default for many elements), with our DFT code's larger frozen core for Sb, and Gaussian smearing of 0.01 eV. r²SCAN relaxed the structures, at its own lattice. The values in HSE06 and a dielectric-dependent r²SCAN hybrid (9.7% exact exchange, which is 1/ε∞ in r²SCAN) are single points on those. Each supercell's energy follows our DFT code's search for lower electronic states, magnetic ones included. The reference is a perfect supercell of 576 atoms with the same length along the line. Forces are under 0.02 eV/Å, at the k-point (¼, ¼, ¼). Charged cells have Kumagai and Oba's correction, with r²SCAN's static permittivity (a mean of 11.6), and the two cells are aligned by the potential at the atoms farthest from the cores. A charge counts only where our own test finds its carriers bound to the defect, and not spread through the cell or along a core. A carrier that only a hybrid's own relaxation would trap is missed.", "search": "At the core the learned potential PET-MAD made 64 relaxations, from unlike sites and from random leaps. At each charge of the main search another learned potential relaxed 44 starts. DFT relaxed 24 structures: the lowest of those and some sites picked for their strain or bonding, and at other charges its own lowest and some with a bond opened. The perfect crystal was searched likewise, with 3 in DFT.", "known_errors": "This kind of calculation missed its small check against measurements. In Si, r²SCAN binds neutral O 44% and neutral B 90% more strongly than measured, and neutral Au 53% more weakly, though measurements average over sites. A weaker check of sites, mostly against images of nitride alloys, passed with 9 of 10: in eight cases in GaN, AlN and diamond (four from one experiment) r²SCAN puts the solute on the observed side of the core, as its size alone would, and in GaN it picks the dislocation that gathers more Al, but not the one that gathers more Mg. Binding energies in other hosts, and the charge levels, are unchecked. In 15 repeats, a cell with 1.8 times the atoms changed r²SCAN's binding by 0.025 eV (3%) on average, and by up to 0.08 eV (20%) for a charged dopant in GaAs. In 5, a longer line changed it by 0.016 eV (1%) on average. In 29 random cases, two searches from different seeds, one twice as wide and neither with exchanges of atoms, gave main values within 0.05 eV in 25. For a vacancy and an interstitial in SiC they differed by 0.6 and 0.7 eV (19 and 66%). In 6 cases the energy at some charge differed by over 0.1 eV, so the other charges and the levels are less sure. On 67 bindings in 14 semiconductors, r²SCAN in VASP differed by 0.024 eV (2%) on average, and at most by 0.18 eV (43%), for Cu in InP. That leaves out five in which VASP ended in another spin state, and those in which it gave no value. In 58 tests of r²SCAN, PBEsol and RPBE on small cells, these settings gave forces within 0.5% of those at 600 eV with the default cores.", "doubts": ["A charged defect's binding here includes the electrostatic potential of a charged line, which depends on the distance to the other core, and in a real crystal on its screening."], "charge": {"at_the_core": 1, "in_the_perfect_crystal": 1}, "binding_energy_eV": {"r²SCAN": 0.51, "HSE06": 0.52, "dielectric-dependent r²SCAN hybrid": 0.53}, "agreement": "All find attraction. They span 0.02 eV, or 4% of their mean size.", "by_charge": {"+3": {"r²SCAN at the core": "4 Al at 2.70–2.82 Å, 0.0 μB, but not stable while the clean core is neutral, so the core itself may hold these carriers", "r²SCAN in the perfect crystal": "not calculated"}, "+2": {"r²SCAN at the core": "4 Al at 2.72–2.87 Å, 1.0 μB, but not stable while the clean core is neutral, so the core itself may hold these carriers", "r²SCAN in the perfect crystal": "not calculated"}, "+1": {"r²SCAN at the core": "4 Al at 2.73–2.90 Å, 0.0 μB", "r²SCAN in the perfect crystal": "4 Al at 2.77 Å, 0.0 μB", "binding_eV": {"r²SCAN": 0.51, "HSE06": 0.52}}, "0": {"r²SCAN at the core": "changes the other dislocation's bonds, probably by passing carriers to it", "r²SCAN in the perfect crystal": "leaves electrons in a band"}, "−1": {"r²SCAN at the core": "changes the other dislocation's bonds, probably by passing carriers to it", "r²SCAN in the perfect crystal": "leaves electrons in a band"}}, "charge_levels": {"about": "Transitions between the charges that count, in eV above the perfect crystal's valence edge, so with no shallow, hydrogen-like ones. HSE06 has only the charges that r²SCAN makes stable, or nearly so, in or near its gap, at the core or in the crystal. The core's are given only within the window in which the clean core stays neutral, as judged by the clean array's bands and by opening a bond to trap two carriers.", "r²SCAN": {"crystal's_gap": 1.52, "in_the_perfect_crystal": "none found", "window": [0.31, 0.85], "at_the_core": "none found", "binding_eV_with_the_Fermi_level_at_the_window's_ends": [0.51, 0.51]}, "HSE06": {"crystal's_gap": 1.79, "in_the_perfect_crystal": "none found", "window": [0.37, 1.15], "at_the_core": "none found", "binding_eV_with_the_Fermi_level_at_the_window's_ends": [0.52, 0.52]}}, "by_place": {"about": "r²SCAN's binding at each unlike place that it relaxed, with the charge +1 there and in the perfect crystal.", "columns": ["x from the core's middle (Å)", "y", "the clean site's volume (% over the crystal's)", "nearest atoms", "binding (eV)"], "rows": [[0.8, -0.7, 2.0, "4 Al at 2.73–2.90 Å", 0.51], [-0.8, -0.8, 2.3, "4 Al at 2.74–2.88 Å", 0.5], [0.0, 2.9, -0.5, "4 Al at 2.70–2.83 Å", 0.5], [-3.7, 3.0, -2.5, "4 Al at 2.72–2.77 Å", 0.46], [3.6, 3.0, -3.3, "4 Al at 2.70–2.76 Å", 0.46], [-2.5, -4.2, 7.0, "4 Al at 2.80–3.03 Å", 0.1], [12.5, 10.0, 0.1, "4 Al at 2.77–2.78 Å", -0.01, "between the dislocations"]]}, "structures_in_r²SCAN": {"about": "Of the main states. Atoms are given in Å from the guest, with z along the line, and at the core y normal to {111}. The crystal's nearest neighbours are 2.68 Å apart. A Löwdin charge depends on its basis, and suits only a comparison of the two places.", "clean_core": {"period_ang": 8.74, "in_8.74_ang_of_line": {"rings_of_3_4_5_or_7_atoms": {"5": 4, "7": 8}, "atoms_without_their_four_usual_neighbours": {"Al bonded to 1 Al and 3 Sb": 4}}, "shortest_and_longest_bonds_ang": {"Al–Sb": [2.62, 2.8], "Al–Al": [2.6, 2.6]}, "least_and_greatest_bond_angle_deg": [91, 136]}, "at_the_core": {"ang_from_the_core's_middle": 1.1, "side": "away from the extra half-plane (stretched)", "clean_site's_Voronoi_volume_percent_over_the_crystal's": 2.0, "clean_site's_neighbours": {"Al": 4}, "electron's_potential_energy_at_the_clean_site_over_the_far_atoms'_eV": 0.45, "nearest_atoms": "4 Al at 2.73–2.90 Å", "ang_off_its_site": 0.03, "host_atoms_that_moved_over_0.3_bonds": 0, "Lowdin_charge_e": 0.09, "moment_added_to_the_cell_muB": 0.0, "charge_correction_eV": 0.06, "atoms": ["Te 0.00 0.00 0.00", "Al -1.66 1.06 1.88", "Al 2.56 0.88 0.48", "Al -0.66 -2.69 0.33", "Al -0.04 1.14 -2.66", "Sb 0.53 -3.47 -1.93", "Sb 3.75 -0.05 -1.69", "Sb -0.86 3.59 -1.88", "Al -3.99 1.06 0.72", "Sb 0.52 -3.48 2.61", "Sb -0.87 3.57 2.49", "Sb 3.41 0.04 2.84", "Al 2.35 1.09 -3.65", "Sb 2.75 3.55 0.37", "Al 3.18 -2.68 -1.78", "Sb -1.64 -0.04 4.37", "Sb -1.67 -0.03 -4.39", "Sb -3.34 -3.40 0.45"]}, "in_the_perfect_crystal": {"nearest_atoms": "4 Al at 2.77 Å", "ang_off_its_site": 0.0, "host_atoms_that_moved_over_0.3_bonds": 0, "Lowdin_charge_e": 0.12, "moment_added_to_the_cell_muB": 0.0, "charge_correction_eV": 0.06, "atoms": ["Te 0.00 0.00 0.00", "Al 2.61 0.92 0.00", "Al -1.31 0.92 -2.26", "Al 0.00 -2.77 0.00", "Al -1.31 0.92 2.26", "Sb -3.80 -0.01 2.17", "Sb -1.25 3.58 2.17", "Sb -3.80 -0.01 -2.18", "Sb 1.27 -3.56 2.20", "Sb -1.25 3.58 -2.18", "Sb 3.78 -0.01 2.20", "Sb -2.54 -3.56 0.00", "Sb 0.02 -0.01 4.38", "Sb 1.27 -3.56 -2.20", "Sb 2.52 3.58 0.00", "Sb 3.78 -0.01 -2.20", "Sb 0.01 -0.01 -4.38"]}}, "run_times": ["r²SCAN relaxation of the host alone in the dipole's cell, with a search for lower electronic states, in our DFT code (576 atoms): 659 s on 32 vCPUs (AMD EPYC).", "a search of a defect's sites and shapes, with the learned potential PET-MAD, 2 runs (576 atoms): 154 to 159 s each on 16 vCPUs (AMD EPYC, Intel Xeon).", "r²SCAN relaxation of the defect in the dipole's cell, with a search for lower electronic states, in our DFT code, 24 runs (576 atoms): 38 to 240 s each on one H100.", "relaxations with a learned potential, and not DFT, 8 runs (576 atoms): 3 to 7 s each on one shared H100.", "HSE06 single point of the defect in the dipole's cell, with a search for lower electronic states, in our DFT code, 3 runs (576 atoms): 72 to 291 s each on one H100.", "HSE06 single point of the host alone in the dipole's cell, with a search for lower electronic states, in our DFT code (576 atoms): 63 s on one H100.", "r²SCAN relaxation of carriers that the clean core traps, in the dipole's cell, with a search for lower electronic states, in our DFT code, 2 runs (576 atoms): 35 to 84 s each on one H100.", "HSE06 single point of carriers that the clean core traps, in the dipole's cell, with a search for lower electronic states, in our DFT code (576 atoms): 69 s on one H100.", "dielectric-dependent r²SCAN hybrid single point of the defect in the dipole's cell, with a search for lower electronic states, in our DFT code (576 atoms): 102 s on one H100.", "dielectric-dependent r²SCAN hybrid single point of the host alone in the dipole's cell, with a search for lower electronic states, in our DFT code (576 atoms): 90 s on one H100.", "r²SCAN relaxation of the host alone in the perfect supercell, with a search for lower electronic states, in our DFT code (576 atoms): 31 s on one H100.", "r²SCAN relaxation of the defect in the perfect supercell, with a search for lower electronic states, in our DFT code, 3 runs (576 atoms): 39 to 80 s each on one H100.", "HSE06 single point of the defect in the perfect supercell, with a search for lower electronic states, in our DFT code (576 atoms): 74 s on one H100.", "HSE06 single point of the host alone in the perfect supercell, with a search for lower electronic states, in our DFT code (576 atoms): 67 s on one H100.", "dielectric-dependent r²SCAN hybrid single point of the defect in the perfect supercell, with a search for lower electronic states, in our DFT code (576 atoms): 103 s on one H100.", "dielectric-dependent r²SCAN hybrid single point of the host alone in the perfect supercell, with a search for lower electronic states, in our DFT code (576 atoms): 93 s on one H100."]}